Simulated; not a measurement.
{"formula": "Zr2Co3Sn2", "space_group": "R3m", "property": "magnetocrystalline anisotropy and orbital moments", "method": {"name": "r²SCAN with spin–orbit coupling, in the projected form, by second variation, summed by tetrahedra, without the spins' canting", "program": "dft", "known_error": "On 20 ferromagnetic metals in our tests, given their measured structures and orders, it had the measured easy direction for 16 and the anisotropy constant within a factor of two for 10, but another order can reverse its sign. r²SCAN has no unique form for spins that can tilt. On 60 random magnets with small cells, in the DFT code but with smearing, older PAW data and coarser k-meshes, the spin–orbit part in its multicollinear form, which we trust less, differed from the projected form's by a median of 21%, and had the other sign for 6."}, "notes": ["In the calculated order, spins are opposed in 1/3 of the Co2–Co3 pairs at 3.05 Å and in 1/3 of the Co1–Co3 pairs at 3.07 Å. An element's sites are numbered as they come in the structure. The real crystal's pattern can be another.", "The anisotropy is for 0 K, and includes the dipolar energy. We haven't tested the orbital moments against measurements.", "The remaining notes are on the crystal's structure and ground state.", "r²SCAN puts the magnetic metals Cr, Fe and Co too low in energy beside many of their compounds, so one that has been made can seem unstable, most of all where that element is among its competing phases.", "r²SCAN can give a metal moments that are too large, or that the real one lacks, and can choose the wrong order."], "caution": "The crystal's structure or ground state is in some doubt; see the notes after the results.", "structure": {"cell": {"a": 4.381, "c": 21.365}, "sites": [["Zr", "3a", 0, 0, 0], ["Zr", "3a", 0, 0, 0.4923], ["Co", "3a", 0, 0, 0.1237], ["Co", "3a", 0, 0, 0.619], ["Co", "3a", 0, 0, 0.8722], ["Sn", "3a", 0, 0, 0.2494], ["Sn", "3a", 0, 0, 0.7445]], "relaxed_in": "r²SCAN", "starting_structure": "a calculated one from the Open Quantum Materials Database"}, "values": {"anisotropy_constant_MJ_per_m3": 0.066, "anisotropy_energy_meV_per_magnetic_atom": 0.016, "easy_axis": "[4 2 −1]", "hard_axis": "[1 0.50 0.13]", "direction_is_clear_of_the_k_point_error": false, "orbital_moments_μB": {"spins along [4 2 −1]": {"Co1": 0.043, "Co2": 0.046, "Co3": 0.057}, "spins along b": {"Co1": 0.04, "Co2": 0.046, "Co3": 0.062}}}, "ground_state": {"method": "r²SCAN", "program": "dft", "energy_above_hull_meV_per_atom": 16, "magnetic_order": "antiferromagnetic"}, "notes_on_the_results": {"notes": ["Spin–orbit coupling is added to the collinear state by second variation. In r²SCAN the spin moments within atomic spheres are Co1 ±0.89, Co2 ±0.95, Co3 ±1.47 μB.", "The easiest direction comes out as [4 2 −1]. Spins along b cost 0.0162 meV per magnetic atom more, and along [1 0.50 0.13], the hardest, 0.0573. The barrier between the first two is K = 0.066 MJ/m³, to within about 0.049 from the k-points and how they are summed. K is too near its error, so which direction is easier isn't settled. The order has less symmetry than the crystal, and this is for the domain whose spins are reversed by the shortest step along [110] and kept by that along b.", "In meV per magnetic atom, the energy along b less that along [4 2 −1] is made of −0.0067 from spin–orbit coupling in second variation with smearing, +0.0241 from removing the smearing and −0.0012 from the dipolar fields between the atoms (without a sample's shape). Half the change in each element's spin–orbit energy is Zr −0.0029, Co −0.0011, Sn −0.0029. That splits what two elements cause together equally between them, and would add up to the first part if second order were exact. The shares leave out what removing the smearing adds, so they are at best a rough guide to which element causes the anisotropy.", "Orbital moments are means over a site's atoms, projected on orthogonalised (Löwdin) atomic orbitals, in second variation, and positive where parallel to the atom's spin.", "The dipolar part is summed over the spin density of the run without spin–orbit coupling. It leaves out each atom's field on itself, taking an atom to be all the points that lie nearest to it. With touching spheres as the atoms, it would be −0.0013 meV per magnetic atom, in place of −0.0012.", "In its projected form, r²SCAN sees the spin density only along the direction that is being tested, so a tilt of the spins away from that direction has no exchange field. Symmetry lets the spins cant when they lie along some of these directions. The projected form leaves out the energy of that canting, which can exceed the whole anisotropy, and reverse its sign.", "The finest k-mesh has 1,200 points. The directions' energies are summed on it by tetrahedra, which have no smearing but converge more slowly with the k-mesh. The density, the spin and orbital moments and the elements' shares have a Gaussian smearing of 0.1 eV. The PAW data and the cutoff, of 561 eV, are the defaults of the DFT code.", "The remaining notes are on the crystal's structure and ground state.", "In its magnetic order, a distortion strains the crystal by up to 0.6% and shifts atoms by up to 0.03 Å, which is averaged out in the structure that is given."]}, "run_times": {"this_property": ["r²SCAN single point (14 atoms, 150 k-points, spin-polarised): 1.7 min on 8 vCPUs (Intel Xeon).", "NumPy and SciPy, dipolar sum over the spin density: 10 s on 8 vCPUs (Intel Xeon).", "r²SCAN single point with force-theorem magnetic anisotropy, continued from the converged state (14 atoms, 150 k-points, 1,200-point k-mesh for the non-self-consistent bands, spin-polarised): 24 min on 8 vCPUs (Intel Xeon).", "Together these used 3.4 vCPU-hours."]}}